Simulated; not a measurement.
{"formula": "MgMo2O4", "space_group": "Cm", "property": "relaxed structure and formation energy", "method": {"name": "r²SCAN+U (U = 2.7 eV on Mo)", "program": "our DFT code", "known_error": "On oxides and halides with a U in our tests, it missed measured formation enthalpies by 0.03 eV per atom and volumes by 1% on average. Its competing phases and elements may have used any of our builds. Put on one zero, their energies agreed within 0.13 meV per atom in nine of ten, but about one magnetic run in fifty ended in another state."}, "notes": ["DFT took every step of the relaxation. No distortion of lower symmetry was looked for, except any that an order of spins or orbitals brings, so the crystal may be unstable against one.", "The hull is built from a list of measured and predicted phases of these elements, in the same method. Most of those were relaxed by a learned potential and then loosely by DFT, which in a few left the potential's cell as it was.", "The energies of the metals with a U, and of O₂, F₂ and Cl₂, each have a shift that is fitted to measured formation enthalpies.", "A label such as Mg1 counts that element's sites, in the structure's order.", "The formation energy is relative to hcp Mg, Mo's fitted energy and O₂'s fitted energy.", "In r²SCAN+U, our DFT code puts Mo₂O₃, of which our lists have no measured sample, 0.2 eV per Mo below a mixture of Mo and MoO₂, with the metal at its fitted energy. VASP, whose U acts on other orbitals, puts it 0.1 eV above. So the energy of a reaction in which trivalent Mo changes its valence is unsure by a few tenths of an eV per Mo, which can bear on the energy above the hull.", "Its gap is called direct or indirect in the zone of the magnetic cell, which is twice as large as the crystal's primitive cell and folds its bands.", "The gap in r²SCAN+U may be too narrow, but a U on Mo or W can also open a gap in a crystal that is really a metal.", "r²SCAN+U can choose the wrong magnetic order, or give one to a crystal that really has none."], "caution": "Some of these results are doubtful; see the notes after them.", "structure": {"cell": {"a": 10.018, "b": 6.507, "c": 15.151, "beta": 97.69}, "sites": [["Mg", "2a", 0, 0, 0], ["Mg", "2a", 0.0149, 0, 0.2384], ["Mg", "2a", 0.0306, 0, 0.6177], ["Mg", "2a", 0.325, 0, 0.6473], ["Mg", "2a", 0.6539, 0, 0.9528], ["Mg", "2a", 0.7031, 0, 0.3264], ["Mo", "2a", 0.1957, 0, 0.4528], ["Mo", "2a", 0.2794, 0, 0.8861], ["Mo", "2a", 0.3583, 0, 0.2835], ["Mo", "2a", 0.5084, 0, 0.1117], ["Mo", "2a", 0.7361, 0, 0.5992], ["Mo", "2a", 0.8284, 0, 0.7847], ["Mo", "4b", 0.0609, 0.2517, 0.7842], ["Mo", "4b", 0.2594, 0.25, 0.114], ["Mo", "4b", 0.4594, 0.248, 0.4509], ["O", "2a", 0.0075, 0, 0.3689], ["O", "2a", 0.0226, 0, 0.8692], ["O", "2a", 0.1683, 0, 0.7302], ["O", "2a", 0.1839, 0, 0.1856], ["O", "2a", 0.3134, 0, 0.0275], ["O", "2a", 0.3901, 0, 0.5267], ["O", "2a", 0.4743, 0, 0.8487], ["O", "2a", 0.5349, 0, 0.3809], ["O", "2a", 0.6282, 0, 0.7121], ["O", "2a", 0.7017, 0, 0.1943], ["O", "2a", 0.8264, 0, 0.0435], ["O", "2a", 0.8817, 0, 0.5158], ["O", "4b", 0.0782, 0.2774, 0.0267], ["O", "4b", 0.1367, 0.2182, 0.5509], ["O", "4b", 0.2408, 0.3078, 0.8695], ["O", "4b", 0.2728, 0.2185, 0.3666], ["O", "4b", 0.3881, 0.292, 0.683], ["O", "4b", 0.4435, 0.2211, 0.2031]], "relaxed_in": "r²SCAN+U (U = 2.7 eV on Mo)", "before_relaxation": {"source": "a calculated one from the Materials Project", "space_group": "P1", "cell": {"a": 6.34, "b": 6.394, "c": 15.369, "alpha": 88.34, "beta": 89.07, "gamma": 60.65}, "sites": [["Mg", "1a", 0, 0, 0], ["Mg", "1a", 0.0037, 0.0008, 0.7561], ["Mg", "1a", 0.3269, 0.3459, 0.3325], ["Mg", "1a", 0.6651, 0.671, 0.0422], ["Mg", "1a", 0.6711, 0.669, 0.6704], ["Mg", "1a", 0.996, 0.0092, 0.3731], ["Mo", "1a", 0.0009, 0.4993, 0.8811], ["Mo", "1a", 0.1711, 0.1732, 0.544], ["Mo", "1a", 0.1711, 0.6742, 0.5442], ["Mo", "1a", 0.3201, 0.8478, 0.2106], ["Mo", "1a", 0.3306, 0.3351, 0.0922], ["Mo", "1a", 0.3373, 0.3358, 0.7127], ["Mo", "1a", 0.5049, 0.4993, 0.8811], ["Mo", "1a", 0.5063, 0.9926, 0.8795], ["Mo", "1a", 0.6639, 0.6738, 0.4247], ["Mo", "1a", 0.6724, 0.1729, 0.5444], ["Mo", "1a", 0.8241, 0.8477, 0.2125], ["Mo", "1a", 0.8249, 0.3438, 0.2111], ["O", "1a", 0.0049, 0.0001, 0.6207], ["O", "1a", 0.0231, 0.4906, 0.6241], ["O", "1a", 0.1425, 0.7019, 0.2944], ["O", "1a", 0.1504, 0.1696, 0.2898], ["O", "1a", 0.1767, 0.1784, 0.799], ["O", "1a", 0.1839, 0.6447, 0.7963], ["O", "1a", 0.3052, 0.8641, 0.4597], ["O", "1a", 0.3374, 0.3453, 0.4674], ["O", "1a", 0.3422, 0.3142, 0.9545], ["O", "1a", 0.3549, 0.8165, 0.96], ["O", "1a", 0.4921, 0.5336, 0.1338], ["O", "1a", 0.4928, 0.0232, 0.6256], ["O", "1a", 0.4987, 0.494, 0.6229], ["O", "1a", 0.5168, 0.9702, 0.1231], ["O", "1a", 0.6504, 0.6703, 0.2845], ["O", "1a", 0.6507, 0.1818, 0.7974], ["O", "1a", 0.6725, 0.6675, 0.8026], ["O", "1a", 0.68, 0.1638, 0.2936], ["O", "1a", 0.8208, 0.3567, 0.9642], ["O", "1a", 0.8298, 0.8189, 0.9583], ["O", "1a", 0.8496, 0.8561, 0.4678], ["O", "1a", 0.8558, 0.3155, 0.4606], ["O", "1a", 0.9682, 0.5386, 0.1333], ["O", "1a", 0.9891, 0.0184, 0.1348]]}}, "values": {"formation_energy_eV_per_atom": -2.181, "energy_above_hull_meV_per_atom": 68, "band_gap_eV": 1.84, "gap_is_direct": true, "least_direct_gap_eV": 1.84, "density_g_per_cm3": 5.7, "volume_Å3_per_atom": 11.65, "magnetic_order": "antiferromagnetic", "kind_of_order_is_decided_in_this_method": true, "net_moment_μB_per_formula_unit": 0.0, "dimensions_of_bonding": 3, "is_polar": true, "nearest_neighbours_Å": {"Mg–O": 1.94, "Mo–O": 2.05}, "neighbours": {"Mg1, Mg2 and Mg6": "4 O at 1.94 to 2.03 Å [MgO₄, with angles of 96 to 131°]", "Mg3": "6 O at 2.00 to 2.29 Å [MgO₆ octahedron, uneven bonds, angles 73 to 101°]", "Mg4": "6 O (4 at 2.02 to 2.14 and 2 at 2.64 Å) [MgO₆ octahedron, uneven bonds, angles 65 to 136°; 1 more O at 3.06 Å]", "Mg5": "6 O at 2.04 to 2.23 Å [MgO₆ octahedron, angles 75 to 97°]", "Mo1": "6 O at 2.11 to 2.19 Å and 2 Mo at 2.88 Å [MoO₆ octahedron, angles 81 to 98°]", "Mo2": "6 O (4 at 2.05 to 2.12 and 2 at 2.47 to 2.55 Å) [MoO₆ octahedron, uneven bonds, angles 65 to 104°]", "Mo3, Mo4 and Mo8": "6 O at 2.10 to 2.20 Å [MoO₆ octahedron, angles 80 to 99°]", "Mo5": "6 O at 2.05 to 2.29 Å [MoO₆ octahedron, uneven bonds, angles 72 to 116°]", "Mo6": "6 O at 2.07 to 2.19 Å and 3 Mo (1 at 2.84 and 2 at 2.85 Å) [MoO₆ octahedron, angles 74 to 104°]", "Mo7 and Mo9": "6 O at 2.10 to 2.19 Å and 1 Mo at 2.85 to 2.88 Å [MoO₆ octahedron, angles 78 to 101°]", "O1, O4, O6, O8, O10, O12, O16 and O18": "1 Mg at 1.97 to 2.03 Å and 3 Mo at 2.05 to 2.16 Å", "O2": "1 Mg at 2.02 Å and 4 Mo (2 at 2.15, 1 at 2.18 and 1 at 2.55 Å)", "O3": "2 Mg at 2.04 and 2.14 Å and 3 Mo (2 at 2.18 and 1 at 2.47 Å)", "O5": "4 Mo (1 at 2.12, 1 at 2.19 and 2 at 2.20 Å)", "O7": "3 Mo (1 at 2.10 and 2 at 2.13 Å) and 1 Mg at 2.23 Å", "O9": "4 Mo (2 at 2.11, 1 at 2.14 and 1 at 2.15 Å)", "O11 and O13": "2 Mg at 1.94 to 2.06 Å and 2 Mo at 2.10 to 2.12 Å", "O14": "2 Mg at 2.11 and 2.64 Å and 3 Mo (1 at 2.17 and 2 at 2.19 Å)", "O15": "3 Mo (1 at 2.05, 1 at 2.07 and 1 at 2.10 Å) and 1 Mg at 2.05 Å", "O17": "2 Mg at 2.05 and 2.29 Å and 3 Mo (1 at 2.17, 1 at 2.19 and 1 at 2.29 Å)"}, "shortest_distances_of_other_pairs_Å": {"Mg–Mg": 2.92, "Mg–Mo": 2.93}, "lowest_mixture_of_other_formulas": [{"formula": "Mo2O3", "space_group": "R-3c", "share_of_atoms": 0.714, "formation_energy_eV_per_atom": -1.926, "structure_is_by_analogy": true}, {"formula": "MgO", "space_group": "Fm-3m", "share_of_atoms": 0.286, "formation_energy_eV_per_atom": -3.047, "structure_is_from": "the Materials Project"}], "energy_above_that_mixture_meV_per_atom": 65}, "notes_on_the_results": {"notes": ["The crystal's relaxation began in space group P1 with 42 atoms in the primitive cell, and ended within 0.03 Å of the higher symmetry of space group Cm.", "Through its 4 to 6 O, each Mg shares faces with 0 to 1 Mg and 0 to 1 Mo, edges with 0 to 6 Mo, and corners with 0 to 3 Mg (Mg–O–Mg 119 to 134°) and 3 to 12 Mo. Through its 6 O, each Mo shares faces with 0 to 1 Mg and 0 to 2 Mo, edges with 0 to 2 Mg and 0 to 6 Mo, and corners with 2 to 6 Mg and 0 to 10 Mo (Mo–O–Mo 116 to 151°).", "Started from a learned potential's guess instead, DFT ends with 40 of the 42 atoms over 0.15 Å from the places that are given, by up to 1.15 Å for Mo, in a cell that is strained by up to 17%, and with other spins. That is 683 meV higher for all 42 atoms together, or 16 meV per atom.", "The crystal lies 68 meV per atom above another structure of this formula, one from the Materials Project in space group Fd-3m. That structure has a formation energy of −2.250 eV per atom and 12.1 Å³ per atom, and is listed with 14 atoms in its primitive cell. On its own mesh of k-points, that structure's gap is 3.2 eV in r²SCAN+U (a full calculation may find another magnetic order, and a gap that differs by about 1 eV).", "Occupations of the d shells' natural orbitals, out of 1 for each spin, with U = 2.7 eV on Mo: Mo8, majority 0.98 × 2, 0.95, 0.31, 0.29 and minority 0.27, 0.25, 0.14, 0.12, 0.10; Mo9, majority 0.98 × 2, 0.94, 0.30, 0.29 and minority 0.26, 0.25, 0.15, 0.13, 0.10; Mo1, majority 0.98, 0.95, 0.94, 0.32, 0.30 and minority 0.26, 0.25, 0.17, 0.16, 0.10; Mo7, majority 0.98 × 2, 0.94, 0.31, 0.30 and minority 0.27, 0.26, 0.17, 0.13, 0.10. Other sites are left out.", "A U works against bonds between atoms of Mo or W, and favours moments in their place. In our tests the U stretched the Mo–Mo pairs of four halides 0.6 to 0.7 Å beyond their measured lengths, which r²SCAN alone missed by 0.2 to 0.3. It stretched two other crystals' by 0.2, and left several as they were. In this crystal, atoms of Mo or W have moments, and their polyhedra share edges or faces. Not all such neighbours really bond. But if these do, their moments, their couplings and the gap may be false, and a form with shorter bonds may be more stable. An oxide may also seem much more stable than it is: of 36 with such moments, the U lowered the energy above the hull in 28, and by over 100 meV per atom in 11."]}, "run_times": {"relaxation_and_ground_state": ["The learned potential PET-MAD, first guess at the structure, which DFT may not use (42 atoms): 37 s on 4 vCPUs (AMD EPYC).", "Our DFT code, r²SCAN+U single point, 10 runs (spin-polarised): from 2.3 min (42 atoms, 40 k-points, light settings) to 32 min (42 atoms, 24 k-points) on 16 vCPUs (AMD EPYC), summing to 61 min.", "Our DFT code, r²SCAN+U single point (42 atoms, 216 k-points, spin-polarised): 10 min on 32 vCPUs (AMD EPYC).", "Our DFT code, r²SCAN+U search for the lowest filling of the orbitals, 4 runs (9 k-points, spin-polarised, light settings): from 95 s (84 atoms) to 10 min (42 atoms) on 16 vCPUs (AMD EPYC), summing to 22 min.", "Our DFT code, r²SCAN+U single point, 217 runs: from 16 s (42 atoms, 12 k-points, spin-polarised, light settings) to 8.9 min (84 atoms, 25 k-points, spin-polarised, light settings) on 16 vCPUs, summing to 4.0 h.", "Our DFT code, r²SCAN+U single point (42 atoms, 12 k-points, light settings): 42 s on 4 vCPUs (AMD EPYC).", "Our DFT code, r²SCAN+U relaxation, 30 runs (spin-polarised): from 42 s (42 atoms, 24 k-points, 2 steps) to 30 min (84 atoms, 12 k-points, 24 steps) on 16 vCPUs, summing to 2.7 h.", "Our DFT code, r²SCAN+U relaxation (42 atoms, 216 k-points, spin-polarised, 9 steps): 72 min on 32 vCPUs (AMD EPYC).", "Our DFT code, r²SCAN+U single point with band energies, 2 runs (84 atoms, 48 k-points, spin-polarised): 2.4 min (bands at 10 k-points) and 3.3 min (bands at 31 k-points) on 16 vCPUs (AMD EPYC).", "Together these used 174 vCPU-hours."]}}